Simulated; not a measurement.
{"formula": "Sr2CaSn6", "space_group": "C2/m", "property": "Bader charges", "method": {"name": "r²SCAN, with Bader's analysis of the density", "program": "our DFT code", "known_error": "In our tests on over 100 crystals, our DFT code's and VASP's mean charges of an element differed by 0.01 e in the median, and by about 0.3 e at most, in perchlorates, where our DFT code's match a calculation with all the electrons."}, "notes": ["A Bader charge is not an oxidation state: in a salt it's usually smaller, and in an alloy it also counts how the atoms share the space.", "Our own script averages the atoms' charges, and gives any maximum of the density on a bond between two like atoms of a non-metal or metalloid to those atoms.", "Electrons between the atoms, as in an electride, count as an atom's unless the density has a maximum there.", "The values leave out spin–orbit coupling."], "structure": {"cell": {"a": 12.6, "b": 6.861, "c": 6.512, "beta": 96.62}, "sites": [["Sr", "4i", 0.3419, 0, 0.1648], ["Ca", "2a", 0, 0, 0], ["Sn", "4i", 0.1745, 0, 0.6811], ["Sn", "8j", 0.1095, 0.2877, 0.3415]], "relaxed_in": "r²SCAN", "starting_structure": "a calculated one from the Alexandria database"}, "values": {"mean_charges_e": {"Sr": 1.37, "Ca": 1.33, "Sn": -0.68}, "mean_basin_volumes_Å3": {"Sr": 22.1, "Ca": 15.3, "Sn": 36.7}}, "ground_state": {"method": "r²SCAN", "program": "our DFT code", "energy_above_hull_meV_per_atom": 123, "magnetic_order": "none"}, "run_times": {"this_property": ["Our DFT code, r²SCAN single point with Bader charges (9 atoms, 336 k-points): 17 s on 16 vCPUs (Intel Xeon)."]}}